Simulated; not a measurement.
{"formula": "BaCu2O2", "space_group": "I4_1/amd", "property": "point defect", "of": {"defect": "Fe on Cu's site"}, "method": {"name": "HSE06 supercell at one k-point, with the atoms held where r²SCAN left them after a search in PBEsol, and corrected for its size", "program": "VASP 6.6.1, with our DFT code for the band gap and the permittivities, and pydefect 0.10.1 for the correction", "known_error": "Twelve levels of V to Ni in five semiconductors, none an oxide or halide, lay 0.2 eV too near the valence band on average and up to 0.75."}, "notes": ["Charges from +3 to −3 were calculated, in a supercell of 50 atoms whose images lie 10.0 Å apart. There, at one mean-value k-point, away from Γ, VASP relaxed 32 defect structures with PBEsol, and then, with r²SCAN, the best at each charge that the defect held. A relaxation stops, often at its first step in the second functional, once it is predicted to gain under 4 meV more in the first or 8 meV in the second, and that gain is counted. One that runs out of steps may have up to 50 meV left. The size correction (after Kumagai and Oba) uses a static permittivity of 11.0 to 16.5 by axis.", "Where Fe has a partly filled d or f shell, its levels are less sure, since its structures and spins are r²SCAN's, and a hybrid too can misplace such a shell.", "Only the nearest neighbours are listed, so longer bonds may be left out.", "The remaining notes are on the crystal's structure and ground state.", "r²SCAN puts Cu's and Ag's filled d levels too high, so such a compound's gap is typically 0.8 to 1.5 eV too narrow, and can close."], "caution": "Some of these results are doubtful; see the notes after them.", "values": {"host_band_gap_eV": 2.58, "stable_charges": [1, 0], "transition_levels": [{"charges": "+1/0", "above_valence_band_eV": 1.44, "below_conduction_band_eV": 1.15}]}, "structure": {"origin_choice": 2, "cell": {"a": 5.729, "c": 10.033}, "sites": [["Ba", "4a", 0, 0.75, 0.125], ["Cu", "8d", 0, 0, 0.5], ["O", "8e", 0, 0.25, 0.1372]], "relaxed_in": "r²SCAN", "starting_structure": "a measured one from the Crystallography Open Database"}, "ground_state": {"method": "r²SCAN", "program": "our DFT code", "energy_above_hull_meV_per_atom": 0, "magnetic_order": "none"}, "notes_on_the_results": {"notes": ["VASP then ran HSE06 on three of the defect's structures and on the perfect cell, with the atoms held. Those are the states that were stable in r²SCAN or might become so, and the hybrid hasn't tested any other charge. The valence-band top is the perfect cell's highest level, moved by r²SCAN's step from its k-point to the true top, and the gap of 2.6 eV is HSE06's by our DFT code.", "As the Fermi level rises through the gap, the defect's charge goes from +1 to 0. (+1/0) lies 1.44 eV above the valence-band top and 1.15 eV below the conduction-band bottom. No negative state was found to be stable in the gap.", "Counting from the valence-band top, the study from r²SCAN's energies, in the same gap, has (+2/+1) at 0.41 eV; (+1/0) at 1.50 eV.", "At a charge of +1, with four unpaired electrons and 88% of the atoms' spin on one Fe, it has 2 O at 1.81 Å, where Cu had 2 O at 1.83 Å. At a charge of 0, with three unpaired electrons and 95% of the atoms' spin on one Fe, it has 2 O at 1.83 Å, where Cu had 2 O at 1.83 Å.", "HSE06 often makes so wide a gap too narrow, by a few tenths of an eV or, in the widest, by over 2 eV, so levels may lie further from one edge or both than is given, and one just inside the true gap may be missed."]}, "run_times": {"this_property": ["Our DFT code, r²SCAN single point (10 atoms, 75 k-points): 9 s on 4 vCPUs (Intel Xeon Platinum 8259CL).", "Our DFT code, HSE06 single point (10 atoms, 75 k-points): 19 s on 16 vCPUs (AMD EPYC).", "Our DFT code, r²SCAN single point with band energies (10 atoms, 5×5×5 k-mesh, bands at 4 k-points): 8 s on 4 vCPUs (AMD EPYC).", "Our DFT code, r²SCAN DFPT Γ-point phonons, permittivity and Born charges with their ground state (10 atoms, 5×5×5 k-mesh, 5×5×5 k-mesh for the density and further k-points of its own for the field's response): 31 s on 16 vCPUs (AMD EPYC).", "pydefect, finite-size charge corrections, 35 runs: 2 to 3 s each on 4 vCPUs (AMD EPYC), summing to 82 s.", "Its runs, timed or not, include those on the perfect crystal, and the semilocal search for the defect's structures."]}}